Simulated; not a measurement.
{"formula": "BaAu6Ga", "space_group": "R-3m", "property": "orbital make-up of the electronic states", "method": {"name": "r²SCAN, with Löwdin's projections of the states", "program": "our DFT code", "known_error": "In our tests on 61 crystals, our DFT code and VASP agreed within 0.05 eV on a centre and 1 point on a share nine times in ten, but another choice of orbitals often changes a share by 10 to 60% of itself, and typically moves a centre by 0.1 eV, or by 0.3 for an early metal's d and 0.7 for a metal's p."}, "notes": ["Our DFT code projects the states on free atoms' orbitals, made orthogonal by Löwdin's method, and our own script averages over energy, so counts and shares are approximate.", "A shell's centre is the mean energy of the middle 80% of its filled states, over all its element's atoms, and its marks are the means around their 10% and 90% points. Its count includes its share of the bonds, so a formally empty shell has one too.", "Energies are from the Fermi level, and states are counted down to −12 eV, or −17 for Ba 5p, Ga 4s and Ga 4p. A shell may have gaps between its marks, so its centre is a mean and needn't be a level. Weight in a distant band can pull a mark far out, and the centre too.", "Densities of states are of both spins, and are converged to about 5%, except beside narrow peaks and in dips. Those at the Fermi level are averaged over about 0.1 eV, so beside a steep edge they take in its tail.", "The empty d shell of Ba is projected on for the shares, and not for the counts.", "The d shell of Ba is wide enough to take in part of the neighbours' states, so its weight at the Fermi level can be too high.", "These states are calculated without spin–orbit coupling, which would split Au 5d and Ba 5p."], "caution": "Some of these results are doubtful; see the notes after them.", "structure": {"cell": {"a": 6.914, "c": 13.107}, "sites": [["Ba", "3a", 0, 0, 0], ["Au", "18h", 0.1326, 0.8674, 0.2304], ["Ga", "3b", 0, 0, 0.5]], "relaxed_in": "r²SCAN", "starting_structure": "a calculated one from the Alexandria database"}, "values": {"filled_shells": {"Ba 5p": {"electrons_per_atom": 6.0, "centre_eV": -13.68, "lower_mark_eV": -13.7, "upper_mark_eV": -13.5}, "Au 5d": {"electrons_per_atom": 9.7, "centre_eV": -4.31, "lower_mark_eV": -5.8, "upper_mark_eV": -2.7}, "Ga 4s": {"electrons_per_atom": 1.4, "centre_eV": -7.06, "lower_mark_eV": -9.0, "upper_mark_eV": -1.8}, "Ga 4p": {"electrons_per_atom": 2.5, "centre_eV": -3.83, "lower_mark_eV": -6.7, "upper_mark_eV": -0.7}}, "states_at_the_fermi_level_per_eV_per_atom": 0.23, "mean_states_per_eV_per_atom_in_ranges_from_the_fermi_level": {"−1.5 to 0 eV": 0.28, "−0.3 to 0 eV": 0.18, "0 to 0.3 eV": 0.34, "0 to 1.5 eV": 0.33}, "shares_at_the_fermi_level_percent": {"Ga 4p": 17, "Au 5d": 16, "Ba 5d": 13, "Ga 4s": 4, "the rest": 50}, "states_at_the_fermi_level_per_eV_per_atom_of_its_element": {"Ba 5d": 0.25, "Au 5d": 0.049, "Ga 4s": 0.075, "Ga 4p": 0.31}}, "ground_state": {"method": "r²SCAN", "program": "our DFT code", "energy_above_hull_meV_per_atom": 48, "magnetic_order": "none"}, "notes_on_the_results": {"notes": ["Within 1.5 eV of the Fermi level the density of states, per eV and atom and averaged over about 0.1 eV, is highest (0.45) at +1.45 eV. Within 1.5 eV of the Fermi level it is lowest (0.17) at −0.20 eV.", "The rest of the states lies in shells that aren't named, such as most elements' outer s, or in no orbital, as between the atoms. At the Fermi level it is so large that the named shells are a poor description. Most metals' empty p shells aren't projected on, so their neighbours' counts and shares take in part of that weight."]}, "run_times": {"this_property": ["Our DFT code, r²SCAN single point with density of states, 2 runs (8 atoms, 7×7×7 k-mesh, 12×12×12 k-mesh for the density of states): 16 to 17 s each on 16 vCPUs (AMD EPYC).", "Of these, the runs added for the analysis of the shells (methods run: r²SCAN) used 4.5 vCPU-minutes.", "Of these, the runs added for the analysis of the Fermi level (methods run: r²SCAN) used 4.3 vCPU-minutes.", "A calculation may also rest on runs that weren't added for it."]}}